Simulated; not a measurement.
{"formula": "Rh2Bi3", "space_group": "P6_3/mmc", "property": "relaxed structure and formation energy", "method": {"name": "r²SCAN", "program": "dft", "known_error": "On compounds other than oxides and halides in our tests, it missed measured formation enthalpies by 0.06 eV per atom and volumes by 1.6% on average. Its competing phases and elements may have used any of our builds. Put on one zero, their energies agreed within 0.13 meV per atom in nine of ten, but about one magnetic run in fifty ended in another state."}, "notes": ["A learned potential took the relaxation's first steps, and DFT finished it. No distortion of lower symmetry was looked for, except any that an order of spins or orbitals brings, so the crystal may be unstable against one.", "The values with spin–orbit coupling rest on a further run, with no atom moved. All the others leave it out. In our tests on four compounds of Pb, formation energies lay 0.12 eV per atom below measured enthalpies on average without the coupling, and 0.03 below with it.", "The hull is built from a list of measured and predicted phases of these elements, in the same method. Most of those were relaxed by a learned potential and then loosely by DFT, which in a few left the potential's cell as it was.", "In our tests the cohesive energies of 22 transition metals missed by 0.4 eV per atom on average, and a compound carries its elements' errors in proportion.", "Without spin–orbit coupling, which lowers free atoms of Tl, Pb, Bi and Po, the cohesive energy is too high.", "The states at the Fermi level are averaged over about 0.1 eV.", "A label such as Bi1 counts that element's sites, in the structure's order.", "The formation energy is relative to fcc Rh and rhombohedral Bi."], "values": {"formation_energy_eV_per_atom": -0.11, "energy_above_hull_meV_per_atom": 99, "cohesive_energy_eV_per_atom": 3.66, "band_gap_eV": 0.0, "states_at_fermi_level_per_eV_per_atom": 0.55, "unenhanced_sommerfeld_coefficient_mJ_per_K2_per_mol_of_atoms": 1.29, "density_g_per_cm3": 11.82, "volume_Å3_per_atom": 23.39, "magnetic_order": "none", "formation_energy_with_spin_orbit_eV_per_atom": -0.046, "band_gap_with_spin_orbit_eV": 0.0, "states_at_fermi_level_with_spin_orbit_per_eV_per_atom": 0.49, "dimensions_of_bonding": 3, "is_polar": false, "nearest_neighbours_Å": {"Rh–Bi": 2.76}, "neighbours": {"Rh": "7 Bi (3 at 2.76, 3 at 2.93 and 1 at 2.99 Å) and 1 Rh at 2.79 Å", "Bi1": "6 Rh at 2.93 Å and 6 Bi at 3.51 Å", "Bi2": "4 Rh (3 at 2.76 and 1 at 2.99 Å) and 6 Bi (3 at 3.27 and 3 at 3.51 Å)"}, "lowest_mixture_of_other_formulas": [{"formula": "RhBi2", "space_group": "P2_1/c", "share_of_atoms": 0.6, "formation_energy_eV_per_atom": -0.22, "structure_is_from": "the Materials Project"}, {"formula": "RhBi", "space_group": "P6_3/mmc", "share_of_atoms": 0.4, "formation_energy_eV_per_atom": -0.192, "structure_is_from": "the Materials Project"}], "energy_above_that_mixture_meV_per_atom": 99}, "structure": {"cell": {"a": 4.471, "c": 13.511}, "sites": [["Rh", "4f", "1/3", "2/3", 0.1468], ["Bi", "2b", 0, 0, 0.25], ["Bi", "4f", "1/3", "2/3", 0.5744]], "relaxed_in": "r²SCAN", "before_relaxation": {"source": "a calculated one, made by putting other elements into a structure from the Materials Project or the Crystallography Open Database and relaxing it with the learned potential PET-OMat", "space_group": "P6_3/mmc", "cell": {"a": 4.541, "c": 13.453}, "sites": [["Rh", "4f", "1/3", "2/3", 0.1462], ["Bi", "2b", 0, 0, 0.25], ["Bi", "4f", "1/3", "2/3", 0.5754]]}}, "notes_on_the_results": {"notes": ["Another structure of this formula, one from Alexandria in space group R-3c, lies 33 meV per atom below the crystal. That structure has a formation energy of −0.143 eV per atom and 24.2 Å³ per atom, and is listed with 10 atoms in its primitive cell. On its own mesh of k-points, that structure's gap is zero in r²SCAN.", "No lower state came from starting with parallel or opposed spins."]}, "run_times": {"relaxation_and_ground_state": ["The learned potential PET-MAD, first guess at the structure, which DFT may not use (10 atoms): 13 s on 4 vCPUs (AMD EPYC).", "r²SCAN single point, 9 runs (10 atoms): from 9 s (192 k-points, light settings) to 21 s (192 k-points, spin-polarised, light settings) on 4 vCPUs (AMD EPYC), summing to 2.2 min.", "r²SCAN single point, 2 runs (20 atoms, 96 k-points, spin-polarised, light settings): 14 s each on 16 vCPUs (AMD EPYC).", "r²SCAN relaxation (10 atoms, 243 k-points, 4 steps): 9 s on 16 vCPUs (AMD EPYC).", "r²SCAN single point with band energies (10 atoms, 243 k-points, bands at 101 k-points): 10 s on 16 vCPUs (AMD EPYC).", "r²SCAN single point with density of states (10 atoms, 147 k-points, 1,176-point k-mesh for the density of states): 22 s on 4 vCPUs (AMD EPYC).", "r²SCAN+SOC single point with density of states (10 atoms, 147 k-points, 1,176-point k-mesh for the density of states): 28 s on 16 vCPUs (AMD EPYC).", "Together these used 31 vCPU-minutes."]}}